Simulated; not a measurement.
{"property": "core-level binding energies and their shifts (XPS)", "surface": "Ru(0001), with a quarter layer of O in hcp hollows (2×2)", "species": "BF3 (boron trifluoride), adsorbed whole. Its B is bonded to 1 O of the surface; 1 of its F is bonded to 1 Ru of the surface.", "structure_from": "r²SCAN+rVV10 in our DFT code relaxed it, after a search with a learned potential. It's the lowest structure found in which the adsorbate stays whole, and its reactions, which may lead lower, weren't searched for. In that functional it lies at -0.76 eV from the clean slab and the free adsorbate.", "series": ["Core levels after adsorption of compounds of B on Ru(0001), with a quarter layer of O in hcp hollows (2×2), changing the ligands", "Core levels after adsorption of the compounds MF3 on Ru(0001), with a quarter layer of O in hcp hollows (2×2), changing the central atom M", "Core levels after adsorption of BF3 on metals with adsorbed O, changing the metal, with its usual cover of O", "Core levels after adsorption of BF3 on the metals, nitrides and oxides that meet in selective deposition, changing the surface", "Core levels after adsorption of BF3 on Ru(0001), changing how the surface is ended"], "slab": "The slab was cut from the bulk crystal, with 4 atomic layers. The lowest 2 are held at the bulk's places. Here its cell has 64 Ru, 4 O, B and 3 F in all, on 1.01 nm², which makes 0.99 of the added species per nm².", "definition": "A binding energy is the energy that takes one electron out of that atom's core shell, with the other electrons relaxed and the nuclei held, as in the main line of an X-ray photoelectron spectrum (XPS). It counts from the Fermi level. For a shift from a gas, the clean face's work function is added. A shift is this line less the other, so that a positive one is a higher binding energy. Its initial-state part is the change in the depth of the shell's Kohn–Sham level without a hole, and its final-state part is the rest, which is negative where the hole is better screened. Satellites, multiplets and vibrations are left out.", "method": "Plane-wave PAW DFT in VASP 6.6.1, in r²SCAN, RPBE and PBEsol, all on that one structure, with a cutoff of 450 eV, real-space projectors, Gaussian smearing of 0.15 eV, a shifted 3×3 mesh, and the Coulomb kernel cut off across the vacuum. The PAW files are Ru, O, B and F. Each energy is the difference of two self-consistent total energies, with and without the hole (ΔSCF). The hole is spherical and has no spin, and the rest of the core is frozen. The runs have no spin. The electron goes to the Fermi level. Our own classical correction, for a charge and its mirror image with the calculated dipole, takes out the repulsion of the hole's periodic images. Charges are Bader's, from critic2, and count the hole's own. They're only a rough guide to a shift, since a hole makes its atom's basin swell, and the border between two atoms of one element moves easily. So a species' gain of Bader electrons overstates what the hole draws from the slab, most of all where its atom is bonded to the surface. A bond here is a distance within about 0.4 Å of the sum of two covalent radii.", "scale": "The calculation gives only differences, so each functional is made to match one measured line of each element, which no shift depends on: B 1s at 199.98 eV in BCl3 gas (as given by Beach, 1985); F 1s at 694.31 eV in HF gas (as given by Beach, 1985); Ru 3d5/2 at 280 eV from the Fermi level in ruthenium (as given by the X-Ray Data Booklet); O 1s at 539.9 eV in H2O gas (as given by Ozaki et al., 2016).", "known_errors": "Our lab check was on faces of metals, clean and with atoms or small molecules. r²SCAN missed 19 measured shifts of the substrate's own top atoms by 0.07 eV on average, or 20% of their mean size (RPBE by 0.06 eV and PBEsol by 0.06 eV), and by 0.1 at most, and had the right sign in 15 of the 15 of 0.2 eV or more. It missed 34 binding energies by 0.20 eV on average, or 0.05% (RPBE by 0.26 eV and PBEsol by 0.27 eV), and by 0.7 at most. In a change of those from one species or surface to another it missed by 0.29 eV, or 23% of the changes' mean size. That met our own marks. It had no case like this one, with such a species on this sort of substrate, so these values' errors may be larger. On the molecules by which we chose the PAW files, r²SCAN's shifts differed on average from those of all-electron PySCF, whose whole core relaxes, by 0.10 eV for B (3%; 5 molecules; 0.12 eV in the final-state part alone), 0.03 eV for F (3%; 8 molecules; 0.01 eV in the final-state part alone), 0.34 eV for Ru (5%; 3 molecules; 0.07 eV in the final-state part alone) and 0.03 eV for O (2%; 8 molecules; 0.05 eV in the final-state part alone). In tests on Al, Cu or Ru, a line moved by 0.02 eV on average and 0.07 at most with the holes twice as far apart, at the same coverage (6 holes, in PBEsol); by 0.01 eV on average and 0.02 at most with a finer k-mesh (6 holes, in PBEsol); by 0.04 eV on average and 0.14 at most with a cutoff of 600 eV and exact projectors (6 holes, in r²SCAN). At the top of a tall species the holes' distance moved one by 0.11 eV. No thicker slab of a metal was tested. No shift of a surface species from a free molecule was checked against measurements, and such a one also has the error of the face's vacuum level. The lines are for this coverage, and include the field of the species in the other cells. In three PBEsol tests outside metals, a quarter of the coverage moved a line by 0.14 to 0.37 eV, or 14 to 27% of the species' change to the vacuum level. A line also depends on its structure: bonds 0.02 Å shorter moved one molecule's Hf 4f by 0.22 eV.", "substrate": {"about": "Its own lines are of a hole in a supercell of 96 atoms of the bulk crystal, at the slab's calculated lattice. The scales' crystals have lattices of their own, so even a pure metal's line can differ a little from the one that sets its scale.", "binding_energy_eV": {"Ru 3d5/2": {"r²SCAN": 279.99, "RPBE": 280.0, "PBEsol": 279.99}}, "clean_face's_work_function_eV": {"r²SCAN": 5.21, "RPBE": 5.02, "PBEsol": 5.3}, "work_function_with_the_species_in_r²SCAN_eV": 6.08}, "lines": [{"line": "B 1s", "atom": "B1", "which_is": "B in BF3, bonded to 3 F, and to O of the surface", "atoms_like_it_with_itself": 1, "bond_lengths_ang": {"F": [1.35, 1.35, 1.48], "surface O": [1.54]}, "height_over_the_clean_face's_outermost_heavy_atom_ang": 1.4, "binding_energy_eV": {"r²SCAN": 193.22, "RPBE": 193.34, "PBEsol": 193.13}, "shifts": [{"from": "free BF3's B bonded to 3 F", "eV": {"r²SCAN": -4.48, "RPBE": -4.41, "PBEsol": -4.31}, "initial-state_part_in_r²SCAN_eV": -1.01, "final-state_part_in_r²SCAN_eV": -3.47}], "in_r²SCAN": {"bader_charge_without_and_with_the_hole_e": [2.45, 2.24], "species'_gain_of_bader_electrons_with_the_hole": 0.6, "correction_for_the_hole's_images_already_included_eV": -0.09}}, {"line": "F 1s", "atom": "F2", "which_is": "F in BF3, bonded to B, and to Ru of the surface", "atoms_like_it_with_itself": 1, "bond_lengths_ang": {"B": [1.48], "surface Ru": [2.27]}, "height_over_the_clean_face's_outermost_heavy_atom_ang": 1.0, "binding_energy_eV": {"r²SCAN": 684.9, "RPBE": 684.83, "PBEsol": 684.88}, "shifts": [{"from": "free BF3's F bonded to B", "eV": {"r²SCAN": -4.7, "RPBE": -4.77, "PBEsol": -4.6}, "initial-state_part_in_r²SCAN_eV": -1.02, "final-state_part_in_r²SCAN_eV": -3.68}], "in_r²SCAN": {"bader_charge_without_and_with_the_hole_e": [-0.81, -0.06], "species'_gain_of_bader_electrons_with_the_hole": 0.24, "correction_for_the_hole's_images_already_included_eV": -0.05}}, {"line": "F 1s", "atom": "F3", "which_is": "F in BF3, bonded to B", "atoms_like_it_with_itself": 2, "bond_lengths_ang": {"B": [1.35]}, "height_over_the_clean_face's_outermost_heavy_atom_ang": 2.1, "binding_energy_eV": {"r²SCAN": 685.25, "RPBE": 685.26, "PBEsol": 685.23}, "shifts": [{"from": "free BF3's F bonded to B", "eV": {"r²SCAN": -4.34, "RPBE": -4.34, "PBEsol": -4.25}, "initial-state_part_in_r²SCAN_eV": -1.93, "final-state_part_in_r²SCAN_eV": -2.41}], "in_r²SCAN": {"bader_charge_without_and_with_the_hole_e": [-0.84, -0.01], "species'_gain_of_bader_electrons_with_the_hole": 0.2, "correction_for_the_hole's_images_already_included_eV": -0.19}}, {"line": "Ru 3d5/2", "atom": "Ru4", "which_is": "surface Ru bonded to 9 Ru, and to F of the species", "atoms_like_it_with_itself": 1, "bond_lengths_ang": {"Ru": "2.57 to 2.75", "species F": [2.27]}, "height_over_the_clean_face's_outermost_heavy_atom_ang": -1.2, "binding_energy_eV": {"r²SCAN": 279.66, "RPBE": 279.68, "PBEsol": 279.71}, "shifts": [{"from": "the substrate's own line", "eV": {"r²SCAN": -0.33, "RPBE": -0.32, "PBEsol": -0.28}, "initial-state_part_in_r²SCAN_eV": -0.28, "final-state_part_in_r²SCAN_eV": -0.05}], "in_r²SCAN": {"bader_charge_without_and_with_the_hole_e": [0.16, -0.13], "correction_for_the_hole's_images_already_included_eV": 0.0}}, {"line": "O 1s", "atom": "O5", "which_is": "surface O bonded to 3 Ru, and to B of the species", "atoms_like_it_with_itself": 1, "bond_lengths_ang": {"Ru": [2.06, 2.06, 2.18], "species B": [1.54]}, "height_over_the_clean_face's_outermost_heavy_atom_ang": 0.1, "binding_energy_eV": {"r²SCAN": 530.74, "RPBE": 530.8, "PBEsol": 531.03}, "in_r²SCAN": {"bader_charge_without_and_with_the_hole_e": [-1.17, -0.81], "correction_for_the_hole's_images_already_included_eV": -0.01}}], "agreement_of_the_functionals": {"shifts_whose_sign_they_agree_on": 4, "shifts_whose_sign_they_disagree_on": 0, "their_mean_span": "0.12 eV, or 3% of the shifts' mean size"}, "clean_face's_top_atoms'_binding_energies_in_r²SCAN_eV": ["O bonded to 3 Ru, 0.0 Å deep: 530.12", "Ru bonded to O and 9 Ru, 1.1 Å deep: 280.10", "Ru bonded to 9 Ru, 1.2 Å deep: 279.49", "Ru bonded to 12 Ru, 3.2 Å deep: 280.20"], "structure": {"about": "In Å, with z along the outward normal. The atoms with lines are numbered, and the rest of the species and the slab's nearest atoms follow.", "cell_ang": [[10.788, 0.0, 0.0], [-5.394, 9.343, 0.0], [0.0, 0.0, 20.0]], "atoms": ["B1 0.00 0.00 0.00", "F2 -0.01 -1.41 -0.47", "F3 -1.14 0.25 0.67", "Ru4 -0.01 -2.06 -2.64", "O5 -0.01 0.82 -1.31", "F 1.16 0.24 0.65", "Ru 1.45 0.18 -2.62", "Ru -1.46 0.18 -2.62", "Ru -0.01 2.61 -2.56", "Ru 1.37 -1.33 -4.68", "Ru -1.38 -1.33 -4.68", "Ru -0.01 -3.69 -4.65", "Ru 2.70 -2.03 -2.59", "Ru -2.72 -2.03 -2.58", "Ru -1.28 -4.50 -2.57", "Ru 1.27 -4.49 -2.57", "O -2.71 -3.67 -1.46", "O 2.71 -3.67 -1.47", "Ru 0.00 1.00 -4.71", "Ru 2.68 2.55 -2.67", "Ru -2.70 2.56 -2.67"]}, "run_times": ["the ground state of a slab in VASP, in PBEsol and then RPBE and then r²SCAN (72 atoms): 1,169 s on 16 vCPUs (AMD EPYC).", "a core hole of a slab in VASP, in PBEsol and then RPBE and then r²SCAN, 5 runs (72 atoms): 1,091 to 1,599 s each on 16 vCPUs (AMD EPYC, Intel Xeon)."]}